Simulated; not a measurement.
{"formula": "Sn3N4", "space_group": "Fd-3m", "property": "the elastic constants, and the bulk, shear and Young's moduli", "method": {"name": "small strains, starting from the crystal as relaxed in revPBE", "program": "our DFT code", "run_in": "revPBE", "as_run": ["Our DFT code strained the relaxed crystal, in revPBE."], "in_general": "The cell is strained slightly along each independent direction, its atoms are relaxed, and the elastic constants are read from the stresses, in the ground state's own method and magnetic order. The moduli are Hill's means for a dense polycrystal at 0 K. They say how a perfect crystal gives at first, and nothing of when it yields or breaks. Our DFT code, VASP or ABINIT gives the forces and stresses, and our own scripts fit the constants to them. Outside our DFT code they also relax the atoms, and they correct VASP's stress for its cutoff."}, "notes": ["Our DFT code strained the relaxed crystal, in revPBE."], "structure": {"origin_choice": 2, "cell": {"a": 9.183}, "sites": [["Sn", "8a", 0.125, 0.125, 0.125], ["Sn", "16d", 0.5, 0.5, 0.5], ["N", "32e", 0.2591, 0.2591, 0.2591]], "relaxed_in": "revPBE", "starting_structure": "a calculated one from the Materials Project"}, "values": {"bulk_modulus_in_GPa": 151, "shear_modulus_in_GPa": 91, "Young's_modulus_in_GPa": 228}, "notes_on_the_results": {"notes": ["Elastic constants in GPa (atoms relaxed under strains of about 1%): C₁₁ = 231, C₁₂ = 111, C₄₄ = 121.", "A polycrystal, by Hill's mean: bulk modulus 151 GPa, shear modulus 91.3 GPa, Young's modulus 228 GPa, Poisson's ratio 0.25."]}, "run_times": {"this_calculation": ["Our DFT code, revPBE relaxation in a fixed cell for the elastic constants, 2 runs (14 atoms, 11×11×11 k-mesh): 22 s (4 steps) and 29 s (5 steps) on 16 vCPUs (AMD EPYC)."]}}